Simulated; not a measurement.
{"formula": "Ru2VGe", "space_group": "Fm-3m", "property": "relaxed structure and ground state", "method": {"name": "r²SCANh", "program": "dft", "in_general": "The crystal is relaxed with density functional theory in a plane-wave PAW code, using r²SCANh, a hybrid of r²SCAN with a tenth of exact exchange, with spin. DFT starts from a learned potential's guess (PET-MAD or PET-OMat) where that lies near the starting structure, and from the starting structure too where the guess goes far. A few collinear magnetic orders are tried wherever a moment survives, and the relaxation keeps the starting symmetry unless such an order lowers it. All this is at 0 K, for perfectly ordered crystals, without zero-point energy, spin–orbit coupling, a Hubbard U or long-range dispersion forces. Here r²SCAN relaxes each crystal first and searches its magnetic orders. r²SCANh then relaxes it again on a coarser k-mesh, and its energy is corrected to the usual mesh by the change that r²SCAN shows between the two. That leaves an error of about 2 meV per atom in an insulator, and up to 20 in a metal. Where both functionals give a crystal no moments and a gap of over 0.15 eV, and r²SCAN shows that the coarser mesh displaces its structure, that is corrected in the same way.", "caveats": ["In a magnetic alloy or element, r²SCANh has several states of the d orbitals, and one of lower symmetry may lie below this one. In our tests in HSE06 one did in four of eight such metals, by 0.04 to 0.21 eV per atom. Opposed spins can themselves lower the symmetry and reach such a state, so the difference between the two orders may be off by as much."]}, "notes": ["In a magnetic alloy or element, r²SCANh has several states of the d orbitals, and one of lower symmetry may lie below this one. In our tests in HSE06 one did in four of eight such metals, by 0.04 to 0.21 eV per atom. Opposed spins can themselves lower the symmetry and reach such a state, so the difference between the two orders may be off by as much.", "r²SCANh began from r²SCAN's result, and ran on a coarser k-mesh. Its energy is corrected to the usual mesh by the change that r²SCAN shows between the two, which in a metal leaves it uncertain by 5 to 20 meV per atom."], "values": {"volume_Å3_per_atom": 13.3, "density_g_per_cm3": 10.16, "band_gap_eV": 0.0, "magnetic_order": "antiferromagnetic", "net_spin_moment_μB_per_formula_unit": 0.0, "largest_atomic_spin_moment_μB": 1.07}, "structure": {"cell": {"a": 5.971}, "sites": [["Ru", "8c", 0.25, 0.25, 0.25], ["V", "4a", 0, 0, 0], ["Ge", "4b", 0.5, 0.5, 0.5]], "relaxed_in": "r²SCANh", "starting_structure": "a calculated one from the Materials Project", "before_relaxation": {"space_group": "Fm-3m", "cell": {"a": 5.99}, "sites": [["Ru", "8c", 0.25, 0.25, 0.25], ["V", "4a", 0, 0, 0], ["Ge", "4b", 0.5, 0.5, 0.5]]}}, "notes_on_the_results": {"notes": ["Relaxed Ru₂VGe: space group Fm-3m, 4 atoms in the primitive cell, 13.30 Å³ per atom, 10.16 g/cm³", "Neighbours: Ru has 4 V at 2.59 Å, 4 Ge at 2.59 Å and 6 Ru at 2.99 Å. V has 8 Ru at 2.59 Å and 6 Ge at 2.99 Å. Ge has 8 Ru at 2.59 Å and 6 V at 2.99 Å.", "Formation energy: −0.580 eV per atom, from hcp Ru (space group P6_3/mmc), bcc V (space group Im-3m) and Ge (space group Fd-3m).", "Magnetism: antiferromagnetic, with no net moment. Spins are opposed in 2/3 of the V–V pairs at 4.22 Å and in none at 5.97 Å. The spins form alternating (100) layers, 3.0 Å apart. The moments within atomic spheres, whose radii are about 0.4 of each atom's shortest bond and so grow with it, are V ±1.07 μB. r²SCAN searched the magnetic orders from six collinear starts, and its best with opposed spins was then relaxed in r²SCANh, as were parallel spins. In r²SCANh it lies 195 meV per V below them, give or take 80 on these k-meshes. In r²SCAN itself, the best order with opposed spins lies 3.9 meV per V above parallel spins.", "r²SCAN had relaxed the crystal to 13.38 Å³ per atom.", "Band gap (r²SCANh): none, so it is a metal."]}, "run_times": {"this_calculation": ["The learned potential PET-OMat, first guess at the structure, which DFT may not use (4 atoms): 8 s on 4 vCPUs (Intel Xeon).", "r²SCAN single point, 12 runs: from 4 s (4 atoms, 6×6×6 k-mesh, spin-polarised) to 21 s (16 atoms, 216 k-points, spin-polarised, light settings) on 4 vCPUs (AMD EPYC), summing to 2.0 min.", "r²SCAN single point (8 atoms, 2,048 k-points, spin-polarised): 13 s on 16 vCPUs (AMD EPYC).", "r²SCAN relaxation (4 atoms, 9×9×9 k-mesh, spin-polarised, 5 steps): 6 s on 4 vCPUs (AMD EPYC).", "r²SCAN relaxation, 2 runs (spin-polarised): 7 s (4 atoms, 16×16×16 k-mesh, 3 steps) and 18 s (8 atoms, 2,048 k-points, 4 steps) on 16 vCPUs (AMD EPYC).", "r²SCANh single point, 4 runs (spin-polarised): from 59 s (4 atoms, 432 k-points) to 3.1 min (8 atoms, 216 k-points) on 16 vCPUs, summing to 7.6 min.", "r²SCANh relaxation, 2 runs (spin-polarised, 4 steps): 3.0 min (4 atoms, 432 k-points) and 9.2 min (8 atoms, 216 k-points) on 16 vCPUs (Intel Xeon).", "Together these used 5.6 vCPU-hours."]}}